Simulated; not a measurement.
{"material": "amorphous Zr₅₆Hf₄₄ oxide", "nominal_atomic_percent": {"Hf": 14.67, "O": 66.67, "Zr": 18.67}, "how_its_cells_were_made": "The learned potential PET-MAD-S 1.6 cooled 6 melts of about 102 atoms (starting temperature 4000 to 4500 K) at 95 to 270 K/ps, with its pressure corrected to DFT's, to 45% of their starting temperature, and then to 300 K in a few ps. VASP, in r²SCAN+rVV10 without spin, then relaxed each glass's atoms and volume at 0 K. Springs kept the hot anions from pairing. So fast a quench leaves more disorder than a real glass has, and the composition may really crystallise or unmix.", "cell": "Number 6 of 6. One cell's values scatter about the glass's.", "atoms_in_the_cell": {"Hf": 15, "O": 68, "Zr": 19}, "structure": {"method": "A learned potential's quench, last relaxed in r²SCAN+rVV10 by our DFT code.", "cubic_cell_side_angstrom": 10.768, "positions_angstrom": {"Hf": [[8.37, 0.05, 0.59], [3.8, 0.24, 5.75], [9.99, 10.59, 7.89], [6.1, 8.65, 1.46], [7.37, 2.09, 5.77], [10.31, 2.81, 7.14], [4.45, 3.4, 5.17], [7.84, 7.98, 9.04], [1.71, 5.62, 3.15], [2.66, 2.03, 8.46], [9.64, 2.96, 10.39], [1.55, 8.84, 6.71], [9.58, 10.73, 4.52], [6.49, 6.06, 3.4], [6.34, 2.48, 9.13]], "O": [[0.73, 7.0, 6.71], [6.8, 1.51, 7.51], [9.73, 7.37, 9.04], [5.06, 9.99, 9.68], [7.57, 7.54, 2.31], [6.51, 5.35, 1.43], [4.15, 4.87, 6.48], [0.74, 4.44, 6.84], [10.29, 4.83, 0.18], [3.26, 7.6, 6.86], [7.5, 0.04, 5.07], [8.47, 5.44, 3.27], [2.86, 6.2, 4.71], [6.34, 10.68, 1.18], [2.55, 0.55, 9.91], [6.21, 7.94, 7.8], [9.84, 10.07, 10.09], [1.92, 0.91, 1.7], [2.58, 7.88, 2.88], [8.46, 3.63, 1.4], [4.91, 7.11, 2.64], [1.2, 9.32, 0.87], [5.05, 1.7, 2.07], [7.54, 6.23, 10.08], [2.0, 3.88, 1.7], [8.32, 9.45, 7.6], [5.38, 1.48, 4.9], [9.65, 1.6, 8.79], [5.98, 6.96, 5.21], [1.17, 6.09, 9.09], [5.22, 7.57, 10.76], [4.56, 6.26, 8.55], [1.0, 1.44, 7.44], [7.66, 1.78, 10.49], [8.11, 6.41, 7.16], [2.65, 9.34, 4.91], [2.78, 3.68, 4.16], [9.83, 7.45, 1.04], [5.49, 4.28, 3.49], [9.29, 1.15, 6.29], [3.88, 9.57, 1.42], [7.52, 2.27, 3.51], [8.41, 10.48, 2.61], [0.33, 4.14, 3.49], [6.39, 3.92, 5.91], [5.62, 9.38, 3.45], [7.59, 8.98, 10.73], [3.1, 10.15, 7.45], [9.46, 4.08, 8.51], [4.54, 1.78, 9.32], [0.74, 9.31, 8.5], [9.01, 3.49, 5.58], [0.18, 6.71, 3.69], [8.66, 8.58, 4.73], [0.01, 9.93, 6.02], [1.49, 6.46, 1.04], [3.6, 2.1, 6.63], [2.72, 8.08, 9.85], [5.57, 3.49, 0.06], [9.98, 1.37, 0.92], [0.11, 9.6, 3.33], [5.15, 9.5, 5.92], [2.65, 0.84, 4.1], [10.46, 1.67, 3.78], [3.65, 5.5, 0.34], [6.36, 4.38, 8.59], [0.93, 2.66, 10.12], [2.75, 4.02, 8.79]], "Zr": [[8.61, 5.78, 0.98], [4.27, 8.52, 8.58], [6.37, 0.42, 3.25], [9.26, 3.53, 3.56], [1.61, 2.42, 3.13], [7.07, 8.88, 5.98], [0.79, 0.4, 0.05], [6.02, 5.69, 7.08], [2.08, 9.9, 2.85], [0.56, 7.86, 10.26], [6.33, 3.3, 1.88], [10.03, 5.92, 7.65], [4.32, 0.46, 0.26], [9.64, 7.95, 3.07], [3.32, 7.48, 0.96], [1.73, 4.63, 10.6], [2.43, 5.65, 7.33], [5.47, 5.46, 10.26], [4.0, 7.8, 4.57]]}}, "density": {"method": "The volume that VASP's r²SCAN+rVV10 gave after the learned potential's quench.", "known_error": "It was 4% from the measured density (root mean square) in 45 oxide glasses and dense films.", "g_per_cm3": 7.31}, "thermal_conductivity": {"method": "Calculated by the harmonic theory of Allen and Feldman, in r²SCAN+rVV10 without spin, by our plane-wave PAW DFT code. That relaxed the cell's atoms again at its volume, to 0.003 eV/Å, and found its force constants by perturbation theory, at 500 eV and Γ. They were interpolated to 4×4×4 wavevectors, with the long-ranged forces of the Born charges. A mode's diffusivity sums its couplings to the others by the heat flux, and we gave that sum's delta function a Gaussian's standard deviation of 1.1 meV, which is four spacings of the lower half of the modes. The modes have Bose–Einstein statistics, and the structure is frozen at every temperature. Anharmonicity, the long free paths of sound waves, any electrons' heat and a film's interfaces are left out.", "known_error": "It usually reads low, and it failed its check on films. For about 55 bulk oxide glasses at room temperature, it gave a median 0.8 of the measured value, and 0.65 to 1.1 for eight in ten. About a quarter of those were measured as diffusivities, which we multiplied by our own heat capacities. For 19 oxide and nitride films the median was 0.8 too, but that range was 0.5 to 1.6, and it predicted the changes between one laboratory's films no better than assuming none. In–Zn and In–Ga–Zn oxides read 0.45 to 0.75, and no oxide of Hf or Zr could be checked. Other temperatures are nearly unchecked, and the cold values can be much lower still, as Si₃N₄'s was at 100 K.", "at_300_k_w_per_m_k": 0.955, "along_x_y_and_z_at_300_k_w_per_m_k": [0.946, 1.02, 0.901], "by_temperature_w_per_m_k": {"100 K": 0.456, "150 K": 0.645, "200 K": 0.784, "250 K": 0.884, "300 K": 0.955, "400 K": 1.04, "500 K": 1.09, "600 K": 1.12}}, "dielectric_response": {"method": "Perturbation theory in r²SCAN+rVV10 by our DFT code, on a shifted 2×2×2 mesh, with the ions' part from the harmonic modes at Γ. One soft mode can dominate that part in a cell.", "known_error": "These weren't themselves checked against measurements. In 356 oxide cells both constants were a median 2% above those of a method in VASP, whose static constant erred by about 25% against measured oxides. That one was 1.6 to 1.8 times too high for five of nine films with much La or Zr, and only 0.4 to 0.6 of the four highest measured constants, those of Nb₂O₅, SrTa₂O₆, LaLuO₃ and a bismuth borate.", "electronic_dielectric_constant": 4.67, "static_dielectric_constant": 25.4, "mean_born_charges_e": {"Hf": 5.02, "O": -2.55, "Zr": 5.18}}, "notes_on_the_results": {"remarks": ["1 of the 6 melts showed Bragg peaks at first, and ended amorphous only when cooled again, faster."]}, "run_times": ["r²SCAN+rVV10 relaxation, perturbation theory with a field and Allen–Feldman sums in our DFT code (102 atoms): 747 s on 16 vCPUs (AMD EPYC)."]}